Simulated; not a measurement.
{"formula": "Bi3(TeO6)(BO3)", "space_group": "P6_3", "property": "surface energy and band edges", "of": {"face": "(1 0 -1 0)", "termination": "half a plane of O, with half a plane of O at 0.61 Å and O at 0.94 Å beneath it as cut"}, "method": {"name": "r²SCAN on a slab, with HSE06 for the band edges that are marked so", "program": "dft", "known_error": "In our tests on ten faces, ionisation energies were on average 0.4 eV off in HSE06 and 0.8 in r²SCAN, and up to 1.1 and 1.7 too low (MgO), and seven faces' affinities 0.3 and 0.4 eV off on average, and up to 0.9 and 1.2; the surface energy is untested."}, "notes": ["The band edges are the crystal's own, and leave out the face's states in the gap.", "The cut isn't flat, but goes round some atoms.", "The cut breaks 15.5 Bi–O (2.23 to 2.50 Å) bonds per nm², for the two new faces together.", "The slab is bare and stoichiometric. A learned potential (PET-OMat) chose its cut and starting positions, from which r²SCAN relaxed it, with its middle held. A reconstruction may have been missed.", "The remaining notes are on the crystal's structure and ground state.", "With spin–orbit coupling a gap in r²SCAN is usually too narrow, so it needn't be nearer the real one than the gap without."], "caution": "Some of these results are doubtful; see the notes after them.", "structure": {"cell": {"a": 8.798, "c": 5.87}, "sites": [["Bi", "6c", 0.0491, 0.3466, 0], ["B", "2a", 0, 0, 0.1851], ["Te", "2b", "1/3", "2/3", 0.5275], ["O", "6c", 0.079, 0.1799, 0.6798], ["O", "6c", 0.1249, 0.5842, 0.7161], ["O", "6c", 0.2141, 0.7538, 0.3395]], "relaxed_in": "r²SCAN", "starting_structure": "a measured one from the Crystallography Open Database", "slab": {"atoms": 84, "thickness_A": 22.9, "surface_cell": {"a": 5.87, "b": 8.8, "gamma": 90.0}}}, "values": {"surface_energy_J_per_m2": 0.88, "ionisation_energy_eV": 6.1, "electron_affinity_eV": 2.77, "ionisation_energy_hse06_eV": 6.56, "electron_affinity_hse06_eV": 2.53, "gap_at_face_eV": 3.1, "empty_surface_states_below_conduction_bottom_eV": 0.24, "tensile_surface_stress_averaged_over_directions_N_per_m": 1.1, "outer_atoms_move_out_from_slab_middle_A": {"O": -0.2}}, "ground_state": {"method": "r²SCAN", "program": "dft", "energy_above_hull_meV_per_atom": 0, "magnetic_order": "none"}, "notes_on_the_results": {"notes": ["Relaxing moves Bi atoms by up to 1.2 Å, so the values are of a face that has rearranged, and may no longer end as it was cut.", "The values leave out spin–orbit coupling, which takes the crystal's gap from 3.33 to 2.88 eV, and can move both band edges.", "Another cut of this face gives 0.88 J/m².", "The remaining notes are on the crystal's structure and ground state.", "Without spin–orbit coupling, a wide gap in r²SCAN of an oxide of Bi is typically within about 10% of the measured edge of absorption."]}, "run_times": {"this_property": ["The learned potential PET-OMat, first guess at the structure, which DFT may not use (28 atoms): 12 s on 4 vCPUs (AMD EPYC).", "The learned potential PET-OMat, screening and relaxations of candidate slabs, 6 runs: from 3.0 min (at most 128 atoms, 1 face) to 9.8 min (at most 128 atoms, 11 faces) on 16 vCPUs, summing to 28 min.", "r²SCAN single point, 21 runs: from 8 s (56 atoms, 6 k-points, cell with vacuum) to 21 min (140 atoms, 42 k-points, cell with vacuum) on 16 vCPUs, summing to 58 min.", "r²SCAN single point, 4 runs (28 atoms): from 13 s (45 k-points) to 27 s (48 k-points) on 4 vCPUs (AMD EPYC), summing to 79 s.", "r²SCAN relaxation in a fixed cell, 6 runs (6 k-points, cell with vacuum): from 22 s (56 atoms, 9 steps) to 1.9 min (140 atoms, 9 steps) on 16 vCPUs, summing to 5.4 min.", "r²SCAN single point with band energies, 3 runs (cell with vacuum): from 1.8 min (84 atoms, 12 k-points, bands at 22 k-points) to 7.2 min (140 atoms, 8 k-points, bands at 18 k-points) on 16 vCPUs, summing to 11 min.", "r²SCAN single point with band energies (28 atoms, 36 k-points, bands at 1 k-point): 24 s on 4 vCPUs (Intel Xeon).", "HSE06 single point with band energies (28 atoms, 36 k-points, bands at 4 k-points): 70 s on 16 vCPUs (AMD EPYC).", "HSE06 single point, 3 runs (cell with vacuum): from 80 s (56 atoms, 6 k-points) to 3.0 min (84 atoms, 3 k-points) on 16 vCPUs, summing to 6.2 min.", "Together these used 29 vCPU-hours.", "These runs were for 7 cuts of its faces together."]}}